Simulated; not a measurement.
{"formula": "NaBrO3", "space_group": "P2_13", "property": "relaxed structure and ground state", "method": {"name": "RPBE", "program": "dft", "in_general": "The crystal is relaxed with density functional theory in a plane-wave PAW code, using RPBE, a GGA functional, with spin. DFT starts from a learned potential's guess (PET-MAD or PET-OMat) where that lies near the starting structure, and from the starting structure too where the guess goes far. A few collinear magnetic orders are tried wherever a moment survives, and the relaxation keeps the starting symmetry unless such an order lowers it. All this is at 0 K, for perfectly ordered crystals, without zero-point energy, spin–orbit coupling, a Hubbard U or long-range dispersion forces."}, "structure": {"cell": {"a": 7.059}, "sites": [["Na", "4a", 0.0749, 0.0749, 0.0749], ["Br", "4a", 0.4126, 0.4126, 0.4126], ["O", "12b", 0.0055, 0.2046, 0.4003]], "relaxed_in": "RPBE", "starting_structure": "a measured one from the Crystallography Open Database", "before_relaxation": {"space_group": "P2_13", "cell": {"a": 6.707}, "sites": [["Na", "4a", 0.0775, 0.0775, 0.0775], ["Br", "4a", 0.4067, 0.4067, 0.4067], ["O", "12b", 0.0085, 0.2118, 0.4036]]}}, "values": {"volume_Å3_per_atom": 17.59, "density_g_per_cm3": 2.85, "formation_energy_eV_per_atom": -0.466, "band_gap_eV": 4.68, "least_direct_gap_eV": 4.68, "magnetic_order": "none"}, "measured": ["Measured at an unlisted temperature: a = 6.707 Å (Abrahams and Bernstein, Acta Crystallographica B 33, 3601, 1977; COD 2106225). The relaxed volume is 16.6% larger. In the measured cell, the relaxed fractional coordinates put every atom within 0.07 Å of its measured place."], "notes_on_the_results": {"notes": ["Relaxed NaBrO₃: space group P2_13, 20 atoms in the primitive cell, 17.59 Å³ per atom, 2.85 g/cm³", "Neighbours: Na has 6 O (3 at 2.52 and 3 at 2.68 Å) [NaO₆ octahedron, angles 83 to 105°]. Br has 3 O at 1.69 Å [BrO₃ trigonal pyramid]. O has 1 Br at 1.69 Å and 2 Na at 2.52 and 2.68 Å.", "Formation energy: −0.466 eV per atom, from bcc Na (space group Im-3m), solid Br₂ (space group Cmce) and O₂ molecules.", "Magnetism: no moments survive from a start with parallel spins.", "Band gap (RPBE): 4.68 eV, direct, at a point near k = (0.4, 0, 0). Here k is in the reciprocal axes of the conventional cell."]}, "run_times": {"this_calculation": ["RPBE single point, 2 runs (20 atoms): 5 s (108 k-points) and 6 s (32 k-points, spin-polarised) on 4 vCPUs (AMD EPYC).", "RPBE relaxation (20 atoms, 32 k-points, 10 steps): 40 s on 4 vCPUs (AMD EPYC).", "RPBE single point with band energies, 2 runs (20 atoms, 32 k-points): 14 s (bands at 13 k-points) and 27 s (bands at 33 k-points) on 4 vCPUs (AMD EPYC).", "Together these used 6.1 vCPU-minutes."]}}